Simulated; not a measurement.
{"formula": "BaSr2O3", "space_group": "Immm", "property": "elastic stiffness", "method": {"name": "r²SCAN, from the stresses under strains of about 1% with the atoms relaxed, at 0 K", "program": "dft", "known_error": "In our tests of r²SCAN on semiconductors and insulators without moments, the bulk modulus was typically 6% from the measured one (167 crystals), and the shear modulus 4%, mostly too high (57)."}, "notes": ["The constants are the independent ones, in Voigt's notation, with x along a and y in the plane of a and b.", "The first three moduli are a polycrystal's, as Hill's means of Reuss's and Voigt's bounds, and they give the sound speeds and the Debye temperature. The hydrostatic bulk modulus is a single crystal's, in the limit of zero pressure. The minimum conductivity is Cahill's estimate of what vibrations alone would carry in the same solid fully disordered, at high temperature, and isn't the crystal's.", "An elastically stable crystal can still have unstable vibrations.", "The remaining notes are on the crystal's structure and ground state.", "The gap in r²SCAN is typically 20 to 30% too narrow, by our tests."], "structure": {"cell": {"a": 3.726, "b": 5.301, "c": 11.267}, "sites": [["Ba", "2a", 0, 0, 0], ["Sr", "4i", 0, 0, 0.3316], ["O", "2d", 0.5, 0, 0.5], ["O", "4j", 0.5, 0, 0.1783]], "relaxed_in": "r²SCAN", "starting_structure": "a calculated one from the Alexandria database"}, "values": {"bulk_modulus_GPa": 85.9, "shear_modulus_GPa": 49.4, "young_modulus_GPa": 124, "poisson_ratio": 0.26, "elastically_stable": true, "elastic_constants_GPa": {"C11": 151, "C12": 47.8, "C13": 56.9, "C22": 160, "C23": 50.5, "C33": 152, "C44": 45.2, "C55": 54.2, "C66": 46.0}, "density_g_per_cm3": 5.38, "hydrostatic_bulk_modulus_GPa": 85.9, "bulk_modulus_bounds_GPa": [85.9, 85.9], "shear_modulus_bounds_GPa": [49.2, 49.6], "universal_anisotropy_index": 0.03, "bulk_over_shear_modulus": 1.74, "young_moduli_along_x_y_z_GPa": [123, 136, 124], "linear_compressibilities_along_x_y_z_per_TPa": [3.98, 3.88, 3.79], "longitudinal_sound_speed_km_per_s": 5.31, "transverse_sound_speed_km_per_s": 3.03, "mean_sound_speed_km_per_s": 3.37, "debye_temperature_K": 379, "minimum_lattice_thermal_conductivity_W_per_m_K": 0.9}, "ground_state": {"method": "r²SCAN", "program": "dft", "energy_above_hull_meV_per_atom": 25, "magnetic_order": "none"}, "run_times": {"this_property": ["r²SCAN relaxation in a fixed cell for the elastic constants, 6 runs (6 atoms, 160 k-points): from 12 s (3 steps) to 16 s (4 steps) on 4 vCPUs (AMD EPYC), summing to 84 s."]}}